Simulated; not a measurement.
{"formula": "Li3BO3", "space_group": "P2_1/c", "property": "point defect", "of": {"defect": "interstitial H"}, "method": {"name": "r²SCAN supercell at one k-point, searched from several starting structures in PBEsol, corrected for its size, and set against HSE06's band edges", "program": "VASP 6.6.1, with our DFT code for the band edges and the permittivity, and pydefect 0.10.1 for the correction", "known_error": "Hydrogen's levels were 0.07 eV from measured ones on average in eight semiconductors, though in wide gaps it came out deep where a shallow state is also seen; formation energies were 0.5 eV off for Schottky and Frenkel pairs, nearly all in halides, and a like calculation of neutral oxygen vacancies was 0.8 eV off."}, "notes": ["Charges from +1 to −1 were calculated, in a supercell of 112 atoms whose images lie 9.5 Å apart. There, at one mean-value k-point, away from Γ, VASP relaxed eleven defect structures with PBEsol, and then, with r²SCAN, the best at each charge that the defect held. A relaxation stops, often at its first step in the second functional, once it is predicted to gain under 4 meV more in the first or 8 meV in the second, and that gain is counted. One that runs out of steps may have up to 50 meV left. The size correction (after Kumagai and Oba) uses a static permittivity of 5.3 to 8.5 by axis.", "Only its likeliest places were calculated, so a lower one may have been missed. Only the nearest neighbours are listed, so longer bonds may be left out. HSE06 often makes so wide a gap too narrow, by a few tenths of an eV or, in the widest, by over 2 eV, so levels may lie further from one edge or both than is given, and one just inside the true gap may be missed. The edges' error also passes into the formation energies of charged states, and of those with a shallow or localised carrier.", "The remaining notes are on the crystal's structure and ground state.", "The gap in r²SCAN is typically 20 to 30% too narrow, by our tests."], "values": {"host_band_gap_eV": 7.27, "stable_charges": [1, -1], "transition_levels": [{"charges": "+1/-1", "above_valence_band_eV": 3.98, "below_conduction_band_eV": 3.29}], "formation_energy_with_fermi_level_at_valence_band_top_eV": {"+1": -1.35, "0": 3.59, "-1": 6.62}, "formation_energy_with_fermi_level_in_mid_gap_eV": 2.29, "growth_for_these_energies": {"favours_the_defect": "most", "chemical_potentials_from_elements_at_0_K_eV": {"H": -0.71}, "in_equilibrium_with": ["H₂ gas at 1000 K and 1 bar"]}}, "structure": {"cell": {"a": 3.24, "b": 9.143, "c": 8.272, "beta": 101}, "sites": [["Li", "4e", 0.0087, 0.2324, 0.4826], ["Li", "4e", 0.2239, 0.0231, 0.8879], ["Li", "4e", 0.4076, 0.5729, 0.8671], ["B", "4e", 0.302, 0.1861, 0.2458], ["O", "4e", 0.1363, 0.1736, 0.7215], ["O", "4e", 0.2725, 0.0935, 0.1118], ["O", "4e", 0.4728, 0.1375, 0.4015]], "relaxed_in": "r²SCAN", "starting_structure": "a measured one from the Crystallography Open Database"}, "ground_state": {"method": "r²SCAN", "program": "our DFT code", "energy_above_hull_meV_per_atom": 0, "magnetic_order": "none"}, "notes_on_the_results": {"notes": ["Aligned by the mean electrostatic potential, HSE06's valence-band top lies 0.88 eV below r²SCAN's, and its conduction-band bottom 0.26 eV above r²SCAN's, whose gap is 6.13 eV with the supercell's settings. Unless it is said below, a deep level stays put while those edges move, so its depth changes by that edge's shift.", "The level (+1/−1) takes more than one electron at once (negative U), and there the charge 0 lies 0.95 eV higher.", "At a charge of +1, it has 1 O at 1.09 Å. At a charge of −1, it has 1 B at 1.26 Å and 1 Li at 1.92 Å.", "H₂ is taken as no richer than at 1000 K and 1 bar, and all else is at 0 K. Steam and hydrogen's other gaseous compounds are counted only as solids at 0 K, so in a crystal that hydrogen reduces easily the true formation energy is higher. With the Fermi level less than 1.35 eV above the valence-band top, or less than 0.65 eV below the conduction-band bottom, its energy is below zero, so it would form until it had pushed the Fermi level back."]}, "run_times": {"this_property": ["Our DFT code, r²SCAN single point (28 atoms, 48 k-points): 10 s on 4 vCPUs (AMD EPYC).", "Our DFT code, HSE06 single point (28 atoms, 20 k-points): 38 s on 16 vCPUs (AMD EPYC).", "Our DFT code, r²SCAN single point with band energies (28 atoms, 108 k-points, bands at 4 k-points): 7 s on 16 vCPUs (AMD EPYC).", "Our DFT code, r²SCAN DFPT Γ-point phonons, permittivity and Born charges with their ground state (28 atoms, 48 k-points, further k-points of its own for the field's response): 37 s on 16 vCPUs (AMD EPYC).", "pydefect, finite-size charge corrections, 11 runs: 2 to 3 s each on 4 vCPUs, summing to 23 s.", "Its runs, timed or not, include those on the perfect crystal, and any on an element, but not those behind its hull of competing phases."]}}